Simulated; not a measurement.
{"series": "A free film of a compound in the phase monoclinic (P2₁/c) with (111) faces, 6 layers of cations thick, at its crystal's own lattice, bare, doped with 1 × (1 Ti for the host's cation) in the cell", "what_changes": "the compound", "about": "These values are gathered from the members' own records, and the series may have further members that aren't given here. A pair of members is compared in the methods that have both. The methods disagree on it if two put it in opposite orders, each by more than any stated margin, and it's otherwise too close to tell if one is within that margin. Signs are counted likewise. A percentage is null where the mean size is within the margin. Agreement between methods doesn't show that they're right.", "quantities": [{"quantity": "the segregation energy from the middle to the top layer, in eV for each atom of the first-named dopant", "methods_and_checks": ["Single points, in VASP unless another code is named, on r²SCAN+rVV10 structures that the learned potential PET-MAD searched, at 0 K with static nuclei. One-shot HSE06 is HSE06's energy and levels on r²SCAN+rVV10's orbitals, without self-consistency. Each member is in the lowest form that was found to keep its phase and its dopants' depth, and their sites in those needn't be alike. r²SCAN+rVV10's segregation energies, against 4 estimated from annealed surfaces (Y in ZrO2 and Al2O3, Ca in MgO and Mg in Al2O3): 143% off on average (our mark is 50%), and 3 are too large in size; 4 of 4 have the right sign. This missed our marks. Their trends across dopants, and the solution energies, are unchecked. A search with twice the effort, from another seed, found a lower form, by over 0.05 eV a cell, in 3 of 35 of the dopants' depths that keep their phase. The largest gain was 1.05 eV a cell, or 70% of their mean solution energy."], "members": [{"member": "HfO2", "r²SCAN+rVV10": -0.301, "r²SCAN": -0.313, "PBEsol": -0.321, "LDA": -0.303, "one-shot HSE06": -0.383}, {"member": "ZrO2", "r²SCAN+rVV10": -0.26, "r²SCAN": -0.28, "PBEsol": -0.333, "LDA": -0.318, "one-shot HSE06": -0.395}, {"member": "Hf0.5Zr0.5O2", "r²SCAN+rVV10": -0.352, "r²SCAN": -0.36, "PBEsol": -0.388, "LDA": -0.376, "one-shot HSE06": -0.44}], "agreement": {"margin": 0.03, "all methods": {"on_each_member's_sign": {"agree": 3, "disagree": 0}, "on_each_pair's_order": {"agree": 2, "disagree": 0, "too_close_to_tell": 1}}, "r²SCAN against r²SCAN+rVV10": {"on_each_member's_sign": {"agree": 3, "disagree": 0}, "on_each_pair's_order": {"agree": 3, "disagree": 0}, "mean_difference": -0.0133, "mean_absolute_difference_as_percent_of_the_mean_size": 4.4, "mean_absolute_difference_in_changes_between_members_as_percent_of_their_mean_size": 13.0}, "PBEsol against r²SCAN+rVV10": {"on_each_member's_sign": {"agree": 3, "disagree": 0}, "on_each_pair's_order": {"agree": 2, "disagree": 0, "too_close_to_tell": 1}, "mean_difference": -0.043, "mean_absolute_difference_as_percent_of_the_mean_size": 14.1, "mean_absolute_difference_in_changes_between_members_as_percent_of_their_mean_size": 57.6}, "LDA against r²SCAN+rVV10": {"on_each_member's_sign": {"agree": 3, "disagree": 0}, "on_each_pair's_order": {"agree": 2, "disagree": 0, "too_close_to_tell": 1}, "mean_difference": -0.028, "mean_absolute_difference_as_percent_of_the_mean_size": 9.2, "mean_absolute_difference_in_changes_between_members_as_percent_of_their_mean_size": 60.9}, "one-shot HSE06 against r²SCAN+rVV10": {"on_each_member's_sign": {"agree": 3, "disagree": 0}, "on_each_pair's_order": {"agree": 2, "disagree": 0, "too_close_to_tell": 1}, "mean_difference": -0.102, "mean_absolute_difference_as_percent_of_the_mean_size": 33.4, "mean_absolute_difference_in_changes_between_members_as_percent_of_their_mean_size": 57.6}}}, {"quantity": "the segregation energy from the middle to the second layer, in eV for each atom of the first-named dopant", "methods_and_checks": ["Single points, in VASP unless another code is named, on r²SCAN+rVV10 structures that the learned potential PET-MAD searched, at 0 K with static nuclei. One-shot HSE06 is HSE06's energy and levels on r²SCAN+rVV10's orbitals, without self-consistency. Each member is in the lowest form that was found to keep its phase and its dopants' depth, and their sites in those needn't be alike. r²SCAN+rVV10's segregation energies, against 4 estimated from annealed surfaces (Y in ZrO2 and Al2O3, Ca in MgO and Mg in Al2O3): 143% off on average (our mark is 50%), and 3 are too large in size; 4 of 4 have the right sign. This missed our marks. Their trends across dopants, and the solution energies, are unchecked. A search with twice the effort, from another seed, found a lower form, by over 0.05 eV a cell, in 3 of 35 of the dopants' depths that keep their phase. The largest gain was 1.05 eV a cell, or 70% of their mean solution energy."], "members": [{"member": "HfO2", "r²SCAN+rVV10": -0.133, "r²SCAN": -0.133, "PBEsol": -0.129, "LDA": -0.138, "one-shot HSE06": -0.146}, {"member": "ZrO2", "r²SCAN+rVV10": -0.156, "r²SCAN": -0.161, "PBEsol": -0.143, "LDA": -0.149, "one-shot HSE06": -0.188}, {"member": "Hf0.5Zr0.5O2", "r²SCAN+rVV10": -0.158, "r²SCAN": -0.165, "PBEsol": -0.142, "LDA": -0.148, "one-shot HSE06": -0.188}], "agreement": {"margin": 0.03, "all methods": {"on_each_member's_sign": {"agree": 3, "disagree": 0}, "on_each_pair's_order": {"agree": 0, "disagree": 0, "too_close_to_tell": 3}}, "r²SCAN against r²SCAN+rVV10": {"on_each_member's_sign": {"agree": 3, "disagree": 0}, "on_each_pair's_order": {"agree": 0, "disagree": 0, "too_close_to_tell": 3}, "mean_difference": -0.004, "mean_absolute_difference_as_percent_of_the_mean_size": 2.7, "mean_absolute_difference_in_changes_between_members_as_percent_of_their_mean_size": null}, "PBEsol against r²SCAN+rVV10": {"on_each_member's_sign": {"agree": 3, "disagree": 0}, "on_each_pair's_order": {"agree": 0, "disagree": 0, "too_close_to_tell": 3}, "mean_difference": 0.011, "mean_absolute_difference_as_percent_of_the_mean_size": 7.4, "mean_absolute_difference_in_changes_between_members_as_percent_of_their_mean_size": null}, "LDA against r²SCAN+rVV10": {"on_each_member's_sign": {"agree": 3, "disagree": 0}, "on_each_pair's_order": {"agree": 0, "disagree": 0, "too_close_to_tell": 3}, "mean_difference": 0.004, "mean_absolute_difference_as_percent_of_the_mean_size": 4.9, "mean_absolute_difference_in_changes_between_members_as_percent_of_their_mean_size": null}, "one-shot HSE06 against r²SCAN+rVV10": {"on_each_member's_sign": {"agree": 3, "disagree": 0}, "on_each_pair's_order": {"agree": 0, "disagree": 0, "too_close_to_tell": 3}, "mean_difference": -0.025, "mean_absolute_difference_as_percent_of_the_mean_size": 16.8, "mean_absolute_difference_in_changes_between_members_as_percent_of_their_mean_size": null}}}, {"quantity": "the segregation energy from the second to the top layer, in eV for each atom of the first-named dopant", "methods_and_checks": ["Single points, in VASP unless another code is named, on r²SCAN+rVV10 structures that the learned potential PET-MAD searched, at 0 K with static nuclei. One-shot HSE06 is HSE06's energy and levels on r²SCAN+rVV10's orbitals, without self-consistency. Each member is in the lowest form that was found to keep its phase and its dopants' depth, and their sites in those needn't be alike. r²SCAN+rVV10's segregation energies, against 4 estimated from annealed surfaces (Y in ZrO2 and Al2O3, Ca in MgO and Mg in Al2O3): 143% off on average (our mark is 50%), and 3 are too large in size; 4 of 4 have the right sign. This missed our marks. Their trends across dopants, and the solution energies, are unchecked. A search with twice the effort, from another seed, found a lower form, by over 0.05 eV a cell, in 3 of 35 of the dopants' depths that keep their phase. The largest gain was 1.05 eV a cell, or 70% of their mean solution energy."], "members": [{"member": "HfO2", "r²SCAN+rVV10": -0.168, "r²SCAN": -0.18, "PBEsol": -0.192, "LDA": -0.165, "one-shot HSE06": -0.237}, {"member": "ZrO2", "r²SCAN+rVV10": -0.104, "r²SCAN": -0.119, "PBEsol": -0.191, "LDA": -0.169, "one-shot HSE06": -0.207}, {"member": "Hf0.5Zr0.5O2", "r²SCAN+rVV10": -0.194, "r²SCAN": -0.195, "PBEsol": -0.247, "LDA": -0.228, "one-shot HSE06": -0.252}], "agreement": {"margin": 0.03, "all methods": {"on_each_member's_sign": {"agree": 3, "disagree": 0}, "on_each_pair's_order": {"agree": 1, "disagree": 0, "too_close_to_tell": 2}}, "r²SCAN against r²SCAN+rVV10": {"on_each_member's_sign": {"agree": 3, "disagree": 0}, "on_each_pair's_order": {"agree": 2, "disagree": 0, "too_close_to_tell": 1}, "mean_difference": -0.00933, "mean_absolute_difference_as_percent_of_the_mean_size": 6.0, "mean_absolute_difference_in_changes_between_members_as_percent_of_their_mean_size": 15.6}, "PBEsol against r²SCAN+rVV10": {"on_each_member's_sign": {"agree": 3, "disagree": 0}, "on_each_pair's_order": {"agree": 1, "disagree": 0, "too_close_to_tell": 2}, "mean_difference": -0.0547, "mean_absolute_difference_as_percent_of_the_mean_size": 35.2, "mean_absolute_difference_in_changes_between_members_as_percent_of_their_mean_size": 70.0}, "LDA against r²SCAN+rVV10": {"on_each_member's_sign": {"agree": 3, "disagree": 0}, "on_each_pair's_order": {"agree": 1, "disagree": 0, "too_close_to_tell": 2}, "mean_difference": -0.032, "mean_absolute_difference_as_percent_of_the_mean_size": 21.9, "mean_absolute_difference_in_changes_between_members_as_percent_of_their_mean_size": 75.6}, "one-shot HSE06 against r²SCAN+rVV10": {"on_each_member's_sign": {"agree": 3, "disagree": 0}, "on_each_pair's_order": {"agree": 1, "disagree": 0, "too_close_to_tell": 2}, "mean_difference": -0.0767, "mean_absolute_difference_as_percent_of_the_mean_size": 49.4, "mean_absolute_difference_in_changes_between_members_as_percent_of_their_mean_size": 50.0}}}, {"quantity": "the solution energy in the middle, against the dopants' and the host's own compounds, in eV for each atom of the first-named dopant", "methods_and_checks": ["Single points, in VASP unless another code is named, on r²SCAN+rVV10 structures that the learned potential PET-MAD searched, at 0 K with static nuclei. One-shot HSE06 is HSE06's energy and levels on r²SCAN+rVV10's orbitals, without self-consistency. Each member is in the lowest form that was found to keep its phase and its dopants' depth, and their sites in those needn't be alike. r²SCAN+rVV10's segregation energies, against 4 estimated from annealed surfaces (Y in ZrO2 and Al2O3, Ca in MgO and Mg in Al2O3): 143% off on average (our mark is 50%), and 3 are too large in size; 4 of 4 have the right sign. This missed our marks. Their trends across dopants, and the solution energies, are unchecked. A search with twice the effort, from another seed, found a lower form, by over 0.05 eV a cell, in 3 of 35 of the dopants' depths that keep their phase. The largest gain was 1.05 eV a cell, or 70% of their mean solution energy."], "members": [{"member": "HfO2", "r²SCAN+rVV10": 0.289, "r²SCAN": 0.296, "PBEsol": 0.247, "LDA": 0.26, "one-shot HSE06": 0.356}, {"member": "ZrO2", "r²SCAN+rVV10": 0.352, "r²SCAN": 0.357, "PBEsol": 0.302, "LDA": 0.327, "one-shot HSE06": 0.418}, {"member": "Hf0.5Zr0.5O2", "r²SCAN+rVV10": 0.314, "r²SCAN": 0.327, "PBEsol": 0.263, "LDA": 0.266, "one-shot HSE06": 0.387}], "agreement": {"margin": 0.03, "all methods": {"on_each_member's_sign": {"agree": 3, "disagree": 0}, "on_each_pair's_order": {"agree": 1, "disagree": 0, "too_close_to_tell": 2}}, "r²SCAN against r²SCAN+rVV10": {"on_each_member's_sign": {"agree": 3, "disagree": 0}, "on_each_pair's_order": {"agree": 1, "disagree": 0, "too_close_to_tell": 2}, "mean_difference": 0.00833, "mean_absolute_difference_as_percent_of_the_mean_size": 2.6, "mean_absolute_difference_in_changes_between_members_as_percent_of_their_mean_size": 12.7}, "PBEsol against r²SCAN+rVV10": {"on_each_member's_sign": {"agree": 3, "disagree": 0}, "on_each_pair's_order": {"agree": 2, "disagree": 0, "too_close_to_tell": 1}, "mean_difference": -0.0477, "mean_absolute_difference_as_percent_of_the_mean_size": 15.0, "mean_absolute_difference_in_changes_between_members_as_percent_of_their_mean_size": 14.3}, "LDA against r²SCAN+rVV10": {"on_each_member's_sign": {"agree": 3, "disagree": 0}, "on_each_pair's_order": {"agree": 2, "disagree": 0, "too_close_to_tell": 1}, "mean_difference": -0.034, "mean_absolute_difference_as_percent_of_the_mean_size": 10.7, "mean_absolute_difference_in_changes_between_members_as_percent_of_their_mean_size": 36.5}, "one-shot HSE06 against r²SCAN+rVV10": {"on_each_member's_sign": {"agree": 3, "disagree": 0}, "on_each_pair's_order": {"agree": 2, "disagree": 0, "too_close_to_tell": 1}, "mean_difference": 0.0687, "mean_absolute_difference_as_percent_of_the_mean_size": 21.6, "mean_absolute_difference_in_changes_between_members_as_percent_of_their_mean_size": 11.1}}}, {"quantity": "the solution energy in the top layer, against the dopants' and the host's own compounds, in eV for each atom of the first-named dopant", "methods_and_checks": ["Single points, in VASP unless another code is named, on r²SCAN+rVV10 structures that the learned potential PET-MAD searched, at 0 K with static nuclei. One-shot HSE06 is HSE06's energy and levels on r²SCAN+rVV10's orbitals, without self-consistency. Each member is in the lowest form that was found to keep its phase and its dopants' depth, and their sites in those needn't be alike. r²SCAN+rVV10's segregation energies, against 4 estimated from annealed surfaces (Y in ZrO2 and Al2O3, Ca in MgO and Mg in Al2O3): 143% off on average (our mark is 50%), and 3 are too large in size; 4 of 4 have the right sign. This missed our marks. Their trends across dopants, and the solution energies, are unchecked. A search with twice the effort, from another seed, found a lower form, by over 0.05 eV a cell, in 3 of 35 of the dopants' depths that keep their phase. The largest gain was 1.05 eV a cell, or 70% of their mean solution energy."], "members": [{"member": "HfO2", "r²SCAN+rVV10": -0.012, "r²SCAN": -0.017, "PBEsol": -0.074, "LDA": -0.043, "one-shot HSE06": -0.027}, {"member": "ZrO2", "r²SCAN+rVV10": 0.093, "r²SCAN": 0.078, "PBEsol": -0.032, "LDA": 0.01, "one-shot HSE06": 0.023}, {"member": "Hf0.5Zr0.5O2", "r²SCAN+rVV10": -0.038, "r²SCAN": -0.033, "PBEsol": -0.126, "LDA": -0.11, "one-shot HSE06": -0.053}], "agreement": {"margin": 0.03, "all methods": {"on_each_member's_sign": {"agree": 1, "disagree": 1, "too_close_to_tell": 1}, "on_each_pair's_order": {"agree": 2, "disagree": 0, "too_close_to_tell": 1}}, "r²SCAN against r²SCAN+rVV10": {"on_each_member's_sign": {"agree": 2, "disagree": 0, "too_close_to_tell": 1}, "on_each_pair's_order": {"agree": 2, "disagree": 0, "too_close_to_tell": 1}, "mean_difference": -0.005, "mean_absolute_difference_as_percent_of_the_mean_size": 17.5, "mean_absolute_difference_in_changes_between_members_as_percent_of_their_mean_size": 15.3}, "PBEsol against r²SCAN+rVV10": {"on_each_member's_sign": {"agree": 1, "disagree": 1, "too_close_to_tell": 1}, "on_each_pair's_order": {"agree": 2, "disagree": 0, "too_close_to_tell": 1}, "mean_difference": -0.0917, "mean_absolute_difference_as_percent_of_the_mean_size": 192.3, "mean_absolute_difference_in_changes_between_members_as_percent_of_their_mean_size": 48.1}, "LDA against r²SCAN+rVV10": {"on_each_member's_sign": {"agree": 1, "disagree": 0, "too_close_to_tell": 2}, "on_each_pair's_order": {"agree": 2, "disagree": 0, "too_close_to_tell": 1}, "mean_difference": -0.062, "mean_absolute_difference_as_percent_of_the_mean_size": 130.1, "mean_absolute_difference_in_changes_between_members_as_percent_of_their_mean_size": 39.7}, "one-shot HSE06 against r²SCAN+rVV10": {"on_each_member's_sign": {"agree": 1, "disagree": 0, "too_close_to_tell": 2}, "on_each_pair's_order": {"agree": 2, "disagree": 0, "too_close_to_tell": 1}, "mean_difference": -0.0333, "mean_absolute_difference_as_percent_of_the_mean_size": 69.9, "mean_absolute_difference_in_changes_between_members_as_percent_of_their_mean_size": 42.0}}}, {"quantity": "the change in the top's vacuum level over the bottom's, with the dopants in the top layer, in eV", "methods_and_checks": ["Single points, in VASP unless another code is named, on r²SCAN+rVV10 structures that the learned potential PET-MAD searched, at 0 K with static nuclei. One-shot HSE06 is HSE06's energy and levels on r²SCAN+rVV10's orbitals, without self-consistency. Each member is in the lowest form that was found to keep its phase and its dopants' depth, and their sites in those needn't be alike. It hasn't been checked against measurements. A search with twice the effort, from another seed, found a lower form, by over 0.05 eV a cell, in 3 of 35 of the dopants' depths that keep their phase. The largest gain was 1.05 eV a cell, or 70% of their mean solution energy. A doped film often has several nearly tied forms, and which is lowest can change the vacuum's step by 1 eV, or as much as its whole size."], "members": [{"member": "HfO2", "r²SCAN+rVV10": 0.25, "r²SCAN": 0.26, "PBEsol": 0.23, "LDA": 0.23}, {"member": "ZrO2", "r²SCAN+rVV10": 0.3, "r²SCAN": 0.31, "PBEsol": 0.28, "LDA": 0.28}, {"member": "Hf0.5Zr0.5O2", "r²SCAN+rVV10": 0.25, "r²SCAN": 0.25, "PBEsol": 0.23, "LDA": 0.23}], "agreement": {"margin": 0.05, "all methods": {"on_each_member's_sign": {"agree": 3, "disagree": 0}, "on_each_pair's_order": {"agree": 0, "disagree": 0, "too_close_to_tell": 3}}, "r²SCAN against r²SCAN+rVV10": {"on_each_member's_sign": {"agree": 3, "disagree": 0}, "on_each_pair's_order": {"agree": 0, "disagree": 0, "too_close_to_tell": 3}, "mean_difference": 0.00667, "mean_absolute_difference_as_percent_of_the_mean_size": 2.5, "mean_absolute_difference_in_changes_between_members_as_percent_of_their_mean_size": null}, "PBEsol against r²SCAN+rVV10": {"on_each_member's_sign": {"agree": 3, "disagree": 0}, "on_each_pair's_order": {"agree": 0, "disagree": 0, "too_close_to_tell": 3}, "mean_difference": -0.02, "mean_absolute_difference_as_percent_of_the_mean_size": 7.5, "mean_absolute_difference_in_changes_between_members_as_percent_of_their_mean_size": null}, "LDA against r²SCAN+rVV10": {"on_each_member's_sign": {"agree": 3, "disagree": 0}, "on_each_pair's_order": {"agree": 0, "disagree": 0, "too_close_to_tell": 3}, "mean_difference": -0.02, "mean_absolute_difference_as_percent_of_the_mean_size": 7.5, "mean_absolute_difference_in_changes_between_members_as_percent_of_their_mean_size": null}}}]}